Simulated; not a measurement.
{"formula": "GaAl3P4", "space_group": "P-43m", "property": "surface energy and band edges", "of": {"face": "(2 1 0)", "terminations": ["half a plane of Al, with half a plane of P at 0.61 Å and GaAl at 1.22 Å beneath it as cut", "half a plane of P, with half a plane of Al at 0.61 Å and 2 P at 1.22 Å beneath it as cut"]}, "method": {"name": "r²SCAN on a slab", "program": "dft"}, "notes": ["The cut isn't flat, but goes round some atoms.", "The cut breaks 7.5 Al–P (2.37 Å) and 4.5 Ga–P (2.37 Å) bonds per nm², for the two new faces together.", "The slab's two sides differ, so its energy and stress are their means, and any pair of numbers is in the order of the terminations.", "The slab is bare and stoichiometric. A learned potential (PET-OMat) chose its cut.", "The remaining notes are on the crystal's structure and ground state.", "The gap in r²SCAN is typically 20 to 30% too narrow, by our tests."], "caution": "Some of these results are doubtful; see the notes after them.", "values": {"mean_surface_energy_J_per_m2": null, "ionisation_energy_eV": null, "electron_affinity_eV": null}, "structure": {"cell": {"a": 5.474}, "sites": [["Ga", "1a", 0, 0, 0], ["Al", "3c", 0, 0.5, 0.5], ["P", "4e", 0.2502, 0.2502, 0.2502]], "relaxed_in": "r²SCAN", "starting_structure": "an ordered model of a disordered alloy, made by putting other elements into a structure from the Materials Project or the Crystallography Open Database and relaxing it with the learned potential PET-OMat", "slab": {"atoms": 64, "thickness_A": 19.6, "surface_cell": {"a": 5.47, "b": 12.24, "gamma": 90.0}}}, "ground_state": {"method": "r²SCAN", "program": "dft", "energy_above_hull_meV_per_atom": 3, "magnetic_order": "none"}, "notes_on_the_results": {"notes": ["As cut, the slab has an electric field inside, from a polar cut or from charge that passes between its sides, and it wasn't relaxed. Another termination of this face needn't have one. Such a field tilts a slab's levels, and makes its energy depend on its thickness. So its figures are unreliable, and none is given as a value."], "on_the_method": {"known_error": "None applies, since it gives no value."}}, "run_times": {"this_property": ["The learned potential PET-OMat, first guess at the structure, which DFT may not use (8 atoms): 8 s on 4 vCPUs (Intel Xeon).", "The learned potential PET-OMat, screening and relaxations of candidate slabs, 3 runs (at most 128 atoms): from 39 s (1 face) to 2.6 min (9 faces) on 16 vCPUs (Intel Xeon), summing to 4.3 min.", "r²SCAN single point, 8 runs (cell with vacuum): from 16 s (40 atoms, 12 k-points) to 2.0 min (64 atoms, 50 k-points) on 16 vCPUs (AMD EPYC), summing to 4.9 min.", "r²SCAN single point, 12 runs: from 5 s (8 atoms, 80 k-points) to 37 s (8 atoms, 1,350 k-points) on 4 vCPUs (AMD EPYC), summing to 3.5 min.", "r²SCAN relaxation in a fixed cell, 6 runs (cell with vacuum): from 7 s (24 atoms, 9 k-points, 4 steps) to 1.9 min (128 atoms, 4 k-points, 9 steps) on 16 vCPUs, summing to 3.6 min.", "r²SCAN single point with band energies, 3 runs (cell with vacuum): from 17 s (32 atoms, 16 k-points, bands at 24 k-points) to 1.9 min (128 atoms, 4 k-points, bands at 12 k-points) on 16 vCPUs (AMD EPYC), summing to 2.8 min.", "r²SCAN single point with band energies (8 atoms, 54 k-points, bands at 1 k-point): 5 s on 4 vCPUs (AMD EPYC).", "HSE06 single point with band energies (8 atoms, 54 k-points, bands at 1 k-point): 12 s on 16 vCPUs (Intel Xeon).", "HSE06 single point, 3 runs (cell with vacuum): from 90 s (24 atoms, 6 k-points) to 9.6 min (80 atoms, 2 k-points) on 16 vCPUs (AMD EPYC), summing to 13 min.", "Together these used 7.9 vCPU-hours.", "These runs were for 4 cuts of its faces together."]}}